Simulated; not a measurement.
{"formula": "PbS", "space_group": "Fm-3m", "property": "the gap in a hybrid whose share of exact exchange follows the crystal's screening", "method": {"name": "a dielectric-dependent hybrid, starting from the crystal as relaxed in r²SCAN+rVV10", "program": "dft", "run_in": "DD-r²SCANH", "by_quantity": ["band gap: DD-r²SCANH; without spin–orbit coupling, which may invert its bands"], "in_general": "DD-r²SCANH is r²SCAN with a share 1/ε∞ of exact exchange at every range. Elements beyond Ni bring spin–orbit coupling, except beside some lanthanides. Zero-point motion, narrowing wide gaps by up to 1 eV, is omitted. Allowing for both, over 39 solids (Riemelmoser et al., 2026, Nat. Commun. 17, 8323) its mean error was 0.1 eV for gaps under 4.5 eV and 0.4 above. HSE06 rivals it only below 2 eV. The DFT code gives the permittivity and the levels, and our own scripts find the band edges among them.", "caveats": ["This hybrid has no fitted number, but its authors chose r²SCAN as its base by agreement with measured band gaps, and this crystal may have been among those compared."]}, "notes": ["That share is the inverse of the electronic permittivity, which by perturbation theory in r²SCAN is 14.4."], "caution": "Some of these results are doubtful; see the notes after them.", "values": {"band_gap_by_DD-r²SCANH_in_eV": null, "excess_of_the_least_direct_gap_over_the_band_gap_by_DD-r²SCANH_in_eV": null, "electronic_permittivity_by_r²SCAN": 14.36}, "structure": {"cell": {"a": 5.941}, "sites": [["Pb", "4a", 0, 0, 0], ["S", "4b", 0.5, 0.5, 0.5]], "relaxed_in": "r²SCAN+rVV10", "starting_structure": "a measured one from the Crystallography Open Database"}, "notes_on_the_results": {"notes": ["The DFT code calculated the crystal as relaxed in r²SCAN+rVV10, with no atom moved, in the dielectric-dependent hybrid DD-r²SCANH, which here is r²SCAN with 7.0% exact exchange at every range.", "Band gap in DD-r²SCANH, without spin–orbit coupling: 0.86 eV, direct, at L.", "The gap with the coupling isn't given. The coupling leaves r²SCAN with a gap of only 0.13 eV, so this calculation can't rule out that it inverts the bands, which this hybrid would misjudge."]}, "run_times": {"this_calculation": ["r²SCAN DFPT permittivity and Born charges with their ground state (2 atoms, 9×9×9 k-mesh, 12×12×12 non-uniform k-mesh for the field's response in a reduced basis): 71 s on 4 vCPUs (Intel Xeon).", "r²SCAN-based global hybrid single point (2 atoms, 7×7×7 k-mesh): 17 s on 16 vCPUs (Intel Xeon).", "r²SCAN-based global hybrid single point with band energies (2 atoms, 7×7×7 k-mesh, bands at 1 k-point): 15 s on 16 vCPUs (Intel Xeon).", "r²SCAN+SOC single point with band energies (2 atoms, 6×6×6 k-mesh, with a search for the band edges over many further k-points): 14 s on 4 vCPUs (Intel Xeon).", "Together these used 14 vCPU-minutes."]}}